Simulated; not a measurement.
{"property": "hyperfine couplings of a paramagnetic defect, as ESR and ENDOR would see them", "host": "silicon", "formula": "Si", "defect": "B on a site of Si next to Se on a site of Si", "symbol": "B_Si–Se_Si", "charge": 0, "spin_S": "1/2", "method": "Every coupling is calculated by DFT, and not measured, in the plane-wave PAW program VASP 6.6.1 (a patched build), with the tensors as in Szász, Hornos, Marsman and Gali (Phys. Rev. B 88, 075202). Each is under its method's name: the screened hybrid HSE06; DD-PBE0, an unscreened hybrid with a share of 1/ε∞ = 0.089 of exact exchange (with ε∞ from HSE06 in our DFT code); the meta-GGA r²SCAN; or the GGA PBEsol. With less exact exchange a trapped carrier tends to spread further. The cell has 216 sites, on r²SCAN's lattice from our DFT code, with the Γ point alone, a cutoff of 400 eV and the PAW files B, Se_GW and Si_GW. The starting structure and the spin came from an earlier search over sites, shapes and spins, in r²SCAN and HSE06 in our DFT code. That state was first relaxed more tightly in HSE06 in that program. HSE06 relaxed it at that spin, aiming at forces under 0.05 eV/Å. Each method was then made self-consistent at that one structure and spin, from HSE06's orbitals. To show the one k-point's error, which is probably smaller in the hybrids, PBEsol was also run on a 2×2×2 Monkhorst–Pack mesh. The contact term includes VASP's perturbative term for the core's polarisation at B, which VASP finds with a GGA's potential in every method. It leaves out the frozen core's polarisation at Se and Si. The calculation is scalar-relativistic, with no spin–orbit coupling, and so has no g shift and no orbital term. It has no vibrations either. Nuclear spins, moments and abundances are from EasySpin's table, after Stone (IAEA INDC(NDS)-0658 and 0650).", "lab_check": "For nuclei other than transition-metal guests' own, the method passed its check against 73 measured couplings of 45 centres: HSE06's median error in a coupling's size was 7%, with 65 within 30%. DD-PBE0's was 7%, r²SCAN's 10% and PBEsol's 19%. HSE06's median error in 16 measured quadrupole couplings' sizes was 8%, and 58 of 71 centres had the point group of their source's model. Signs weren't checked, and many of the measured values were read from abstracts or from others' tables. Another 8 measured centres have no finished calculation.", "known_error": "In tests in HSE06 on a few centres, the largest coupling of the atom with the most spin changed by up to 7% in a cell twice as large (5 centres, in SiC, AlN, Si₃N₄ and HfO₂), by up to 3% with a higher cutoff and finer grids (9 centres), and by under 1% when relaxed further (10). In the first two of those tests, weaker couplings changed by up to 11% and 6%. All of those were at the Γ point. For five more centres in smaller cells of InGaZnO₄, In₂O₃ and ZnO, three of them at a mean-value point, the higher cutoff and finer grids changed none by over 4%. In narrower gaps the spin reaches further, and the errors are larger: for Se⁺ in Si, in PBEsol, 512 sites on a mesh changed the nearest Si's coupling by about 20%, and a weaker one by over a factor of two. Each PAW file was tested on a few small radicals or free ions, against all-electron X2C in PySCF in the same functional, with the coupling's operator by our own code. Each isotope below has VASP's error in a for the worst test with s-like spin, and for the worst with pure p or d spin, whose a comes from polarisation alone, where there was such a test. Those errors are percentages of the all-electron HSE06 value, and a positive one lies on the side away from zero. With p or d spin, much of r²SCAN's and PBEsol's difference from HSE06 in a is this error in the core's treatment, so b and the atoms' spins compare the functionals more fairly. The field gradients weren't tested in that way. Quadrupole couplings of B, Zn, Ga, Ge and In may be somewhat off. Searching 61 defects again, with three times the random moves, found a lower state at 7 of their 183 stable charges (4%).", "definitions": "Couplings are for H = S·A·I, with the state's whole spin S, and include the sign of the isotope's magnetic moment. The isotropic part a is the contact term. The axial part b is half of the dipolar principal value of largest size, so an axial tensor has a + 2b along its axis and a − b across it. At g = 2, 28.0 MHz splits a line by 1 mT. Vzz is the electric field gradient's principal value of largest size, and η is |Vxx − Vyy|/|Vzz|. In the methods other than HSE06, b and Vzz are from the principal values whose axes lie nearest to HSE06's. An atom's spin is the net spin, in electrons, of all the space that is nearer to it than to any other atom, so a vacancy's is shared among its neighbours. The parts by angular momentum are those within its PAW sphere, which misses much of a diffuse orbital and can take in some of a neighbour's. Places are in Å from the defect's middle. They and the axes are in the Cartesian frame of the primitive cell below. A small v is a vacancy.", "notes": ["In HSE06 18% of the net spin lies on the half of the cell's atoms that are furthest from the defect and from its main spins, so its couplings probably depend on the cell's size."], "structure_in_HSE06": {"in_words": "One B lies on a 4-fold site of Si, with 3 Si at 2.07 Å and 1 Se at 2.37 Å. One Se lies on a 4-fold site of Si, with 1 B at 2.37 Å and 3 Si at 2.53 Å. Those two atoms are 2.37 Å apart.", "atoms_as_element_x_y_z_spin": ["B -0.69 0.69 0.69 0.09", "Se 0.69 -0.69 -0.69 0.02", "Si 0.64 1.81 1.81 0.01", "Si -1.81 -0.64 1.81 0.01", "Si -1.81 1.81 -0.64 0.01", "Si 2.20 0.64 -2.20 0.11", "Si 2.21 -2.21 0.64 0.11", "Si -0.65 -2.21 -2.21 0.11"]}, "spin_on_all_atoms_by_element": {"HSE06": {"B": 0.09, "Se": 0.02, "Si": 0.89}, "DD-PBE0": {"B": 0.08, "Se": 0.03, "Si": 0.89}, "r²SCAN": {"B": 0.09, "Se": 0.01, "Si": 0.9}, "PBEsol": {"B": 0.07, "Se": 0.04, "Si": 0.89}, "PBEsol on the mesh": {"B": 0.08, "Se": 0.04, "Si": 0.89}}, "isotopes": {"⁷⁷Se": {"I": "1/2", "γ/2π_MHz/T": 8.157, "natural_abundance_percent": 7.63, "tests_on_radicals": {"with s-like spin": {"all_electron_a_in_HSE06_MHz": 1098, "VASP's_error_percent": {"HSE06": 2, "r²SCAN": -3, "PBEsol": 5}}, "with pure p spin": {"all_electron_a_in_HSE06_MHz": -26.3, "VASP's_error_percent": {"HSE06": 36, "r²SCAN": 220, "PBEsol": -86}}, "VASP's_error_in_b_in_HSE06_percent": 2}}, "¹¹B": {"I": "3/2", "γ/2π_MHz/T": 13.663, "Q_barn": 0.04059, "natural_abundance_percent": 80.1, "tests_on_radicals": {"with s-like spin": {"all_electron_a_in_HSE06_MHz": 375, "VASP's_error_percent": {"HSE06": 1, "r²SCAN": 2, "PBEsol": 4}}, "with pure p spin": {"all_electron_a_in_HSE06_MHz": -22.0, "VASP's_error_percent": {"HSE06": 99, "r²SCAN": -81, "PBEsol": 5}}, "VASP's_error_in_b_in_HSE06_percent": 2}}, "²⁹Si": {"I": "1/2", "γ/2π_MHz/T": -8.465, "natural_abundance_percent": 4.6832, "tests_on_radicals": {"with s-like spin": {"all_electron_a_in_HSE06_MHz": -416, "VASP's_error_percent": {"HSE06": 1, "r²SCAN": -5, "PBEsol": 2}}, "with pure p spin": {"all_electron_a_in_HSE06_MHz": -145, "VASP's_error_percent": {"HSE06": 3, "r²SCAN": -15, "PBEsol": 8}}, "VASP's_error_in_b_in_HSE06_percent": -1}}}, "about_the_shells": "No symmetry was imposed on the runs. The approximate point group has those of the crystal's operations that keep the nearby atoms within 0.07 Å (0.2 Å in a flexible network, if its bonds match), and the main spins and their couplings within 15%, in HSE06 or on a mesh if one was run. Spins and tensors are averaged over it, since the supercell and its k-point often have less symmetry than the defect. Where they split like nuclei by more than that, the group found is too low. A shell is the nuclei of one element that lie about as far from the defect's middle and whose principal values match within about 5% of the largest, by symmetry or by chance. Its values are their mean, and its place, neighbours and axis are those of one of them. Only the defect's own atoms, those with the most spin and the most strongly coupled are given, and none that lies nearly as close to the defect's image in the next cell. The values are for one frozen structure, whose spin can be gathered on fewer atoms than ESR finds. A real centre that hops or tunnels between like distortions shows their average, and one on another of the host's sites may differ.", "approximate_point_group": "C3v", "shells": [{"nucleus": "⁷⁷Se", "count": 1, "role": "the defect's own", "place_Å": "0.69 -0.69 -0.69", "from_the_nearest_atom_with_the_most_spin_Å": 2.53, "neighbours": "1 B at 2.37 Å and 3 Si at 2.53 Å", "spin_on_each_atom": {"HSE06": 0.023, "DD-PBE0": 0.028, "r²SCAN": 0.013, "PBEsol": 0.035, "PBEsol on the mesh": 0.036}, "spin_in_its_sphere_in_HSE06": {"s": 0.046, "p": -0.023, "d": 0.001}, "isotropic_a_MHz": {"HSE06": 1589, "DD-PBE0": 1464, "r²SCAN": 1474, "PBEsol": 1248, "PBEsol on the mesh": 1277}, "axial_b_MHz": {"HSE06": 2.66, "DD-PBE0": 2.0, "r²SCAN": 0.92, "PBEsol": 1.93, "PBEsol on the mesh": 1.44}, "principal_values_in_HSE06_MHz": [1594, 1586, 1586]}, {"nucleus": "¹¹B", "count": 1, "role": "the defect's own", "place_Å": "-0.69 0.69 0.69", "from_the_nearest_atom_with_the_most_spin_Å": 4.09, "neighbours": "3 Si at 2.07 Å and 1 Se at 2.37 Å", "spin_on_each_atom": {"HSE06": 0.086, "DD-PBE0": 0.084, "r²SCAN": 0.092, "PBEsol": 0.074, "PBEsol on the mesh": 0.079}, "spin_in_its_sphere_in_HSE06": {"s": 0.003, "p": 0.036}, "isotropic_a_MHz": {"r²SCAN": 18.3, "PBEsol": 6.61, "PBEsol on the mesh": 9.02}, "core's_part_of_a_in_HSE06_MHz": -6.23, "axial_b_MHz": {"HSE06": 4.61, "DD-PBE0": 4.66, "r²SCAN": 5.38, "PBEsol": 3.97, "PBEsol on the mesh": 4.26}, "principal_values_in_HSE06_MHz": [16.3, 2.5, 2.5], "axis_of_b_in_HSE06": "0.58 -0.58 -0.58", "quadrupole_coupling_eQVzz/h_MHz": {"HSE06": 2.83, "DD-PBE0": 2.71, "r²SCAN": 2.79, "PBEsol": 2.61, "PBEsol on the mesh": 2.49}, "η_in_HSE06": 0.0}, {"nucleus": "²⁹Si", "count": 3, "role": "the one with the most spin in HSE06", "place_Å": "2.21 -2.21 0.64", "neighbours": "3 Si at 2.34 to 2.35 Å and 1 Se at 2.53 Å", "spin_on_each_atom": {"HSE06": 0.106, "DD-PBE0": 0.1, "r²SCAN": 0.107, "PBEsol": 0.087, "PBEsol on the mesh": 0.089}, "spin_in_its_sphere_in_HSE06": {"s": 0.003, "p": 0.035, "d": 0.001}, "isotropic_a_MHz": {"r²SCAN": -31.2, "PBEsol": -15.9, "PBEsol on the mesh": -23.5}, "axial_b_MHz": {"HSE06": -11.0, "DD-PBE0": -10.6, "r²SCAN": -11.4, "PBEsol": -9.2, "PBEsol on the mesh": -9.45}, "principal_values_in_HSE06_MHz": [-44.6, -11.4, -11.4], "axis_of_b_in_HSE06": "0.58 -0.58 0.57"}, {"nucleus": "²⁹Si", "count": 3, "place_Å": "6.23 -6.23 -0.79", "from_the_nearest_atom_with_the_most_spin_Å": 5.87, "neighbours": "4 Si at 2.36 to 2.37 Å", "spin_on_each_atom": {"HSE06": 0.006, "DD-PBE0": 0.006, "r²SCAN": 0.006, "PBEsol": 0.006, "PBEsol on the mesh": 0.007}, "spin_in_its_sphere_in_HSE06": {"s": 0.002, "p": 0.001}, "isotropic_a_MHz": {"HSE06": -15.1, "DD-PBE0": -14.8, "r²SCAN": -14.8, "PBEsol": -15.6, "PBEsol on the mesh": -13.1}, "axial_b_MHz": {"HSE06": -0.38, "DD-PBE0": -0.38, "r²SCAN": -0.4, "PBEsol": -0.33, "PBEsol on the mesh": -0.44}, "principal_values_in_HSE06_MHz": [-15.9, -14.7, -14.7], "axis_of_b_in_HSE06": "-0.53 0.53 0.67"}, {"nucleus": "²⁹Si", "count": 6, "place_Å": "0.78 4.65 -6.23", "from_the_nearest_atom_with_the_most_spin_Å": 5.86, "neighbours": "4 Si at 2.36 Å", "spin_on_each_atom": {"HSE06": 0.006, "DD-PBE0": 0.006, "r²SCAN": 0.006, "PBEsol": 0.006, "PBEsol on the mesh": 0.007}, "spin_in_its_sphere_in_HSE06": {"s": 0.002, "p": 0.001}, "isotropic_a_MHz": {"HSE06": -14.5, "DD-PBE0": -14.3, "r²SCAN": -14.3, "PBEsol": -15.1, "PBEsol on the mesh": -12.5}, "axial_b_MHz": {"HSE06": -0.38, "DD-PBE0": -0.38, "r²SCAN": -0.41, "PBEsol": -0.35, "PBEsol on the mesh": -0.43}, "principal_values_in_HSE06_MHz": [-15.3, -14.2, -14.1], "axis_of_b_in_HSE06": "0.70 -0.51 0.50"}, {"nucleus": "²⁹Si", "count": 3, "place_Å": "-0.57 3.26 3.26", "from_the_nearest_atom_with_the_most_spin_Å": 6.66, "neighbours": "4 Si at 2.35 to 2.38 Å", "spin_on_each_atom": {"HSE06": 0.009, "DD-PBE0": 0.009, "r²SCAN": 0.009, "PBEsol": 0.009, "PBEsol on the mesh": 0.008}, "spin_in_its_sphere_in_HSE06": {"s": 0.001, "p": 0.002}, "isotropic_a_MHz": {"HSE06": -11.4, "DD-PBE0": -11.1, "r²SCAN": -11.6, "PBEsol": -10.3, "PBEsol on the mesh": -8.91}, "axial_b_MHz": {"HSE06": -0.65, "DD-PBE0": -0.66, "r²SCAN": -0.71, "PBEsol": -0.62, "PBEsol on the mesh": -0.55}, "principal_values_in_HSE06_MHz": [-12.7, -11.0, -10.4], "axis_of_b_in_HSE06": "0.89 -0.33 -0.33"}, {"nucleus": "²⁹Si", "count": 3, "place_Å": "0.78 4.63 4.63", "from_the_nearest_atom_with_the_most_spin_Å": 8.04, "neighbours": "4 Si at 2.36 to 2.37 Å", "spin_on_each_atom": {"HSE06": 0.004, "DD-PBE0": 0.005, "r²SCAN": 0.005, "PBEsol": 0.005, "PBEsol on the mesh": 0.005}, "spin_in_its_sphere_in_HSE06": {"s": 0.001, "p": 0.001}, "isotropic_a_MHz": {"HSE06": -11.9, "DD-PBE0": -12.2, "r²SCAN": -12.1, "PBEsol": -13.2, "PBEsol on the mesh": -10.5}, "axial_b_MHz": {"HSE06": -0.24, "DD-PBE0": -0.26, "r²SCAN": -0.27, "PBEsol": -0.24, "PBEsol on the mesh": -0.3}, "principal_values_in_HSE06_MHz": [-12.4, -11.7, -11.7], "axis_of_b_in_HSE06": "0.68 0.52 0.52"}, {"nucleus": "²⁹Si", "count": 3, "place_Å": "-0.58 -4.87 -4.87", "from_the_nearest_atom_with_the_most_spin_Å": 3.76, "neighbours": "4 Si at 2.36 to 2.37 Å", "spin_on_each_atom": {"HSE06": 0.01, "DD-PBE0": 0.01, "r²SCAN": 0.009, "PBEsol": 0.01, "PBEsol on the mesh": 0.009}, "spin_in_its_sphere_in_HSE06": {"s": 0.001, "p": 0.001, "d": 0.001}, "isotropic_a_MHz": {"HSE06": -10.6, "DD-PBE0": -10.2, "r²SCAN": -10.5, "PBEsol": -9.24, "PBEsol on the mesh": -8.02}, "axial_b_MHz": {"HSE06": -0.61, "DD-PBE0": -0.58, "r²SCAN": -0.62, "PBEsol": -0.51, "PBEsol on the mesh": -0.47}, "principal_values_in_HSE06_MHz": [-11.9, -10.4, -9.66], "axis_of_b_in_HSE06": "0.92 0.28 0.28"}], "agreement_between_methods": {"about": "Each is against HSE06. The overlap is 1 − Σ|s − s′|/Σ(|s| + |s′|) over all atoms, and is 1 where their spins are the same. The counts and the mean are over the shells above that have a principal value of 5 MHz or more in HSE06, and the mean is of the changes' sizes, in the principal value whose axis lies nearest to that of HSE06's largest.", "DD-PBE0": {"overlap_of_the_atoms'_spins": 0.98, "shells_with_the_same_sign_of_a": "8 of 8", "same_strongest_shell": true, "mean_change_in_the_largest_principal_value_percent": 4}, "r²SCAN": {"overlap_of_the_atoms'_spins": 0.96, "shells_with_the_same_sign_of_a": "8 of 8", "same_strongest_shell": true, "mean_change_in_the_largest_principal_value_percent": 14}, "PBEsol": {"overlap_of_the_atoms'_spins": 0.93, "shells_with_the_same_sign_of_a": "8 of 8", "same_strongest_shell": true, "mean_change_in_the_largest_principal_value_percent": 12}}, "host_crystal": {"space_group": "Fd-3m", "primitive_cell_Å": ["0.0000 2.7221 -2.7221", "-2.7221 -2.7221 0.0000", "0.0000 2.7221 2.7221"], "supercell_matrix": [[-3, -6, -3], [-3, 0, 3], [-3, 0, -3]], "nearest_image_Å": 16.3}, "run_times": ["a rough start in PBEsol or PBEsol+U, an HSE06 relaxation, and the couplings in HSE06 and then in the three other methods, and in PBEsol on a mesh, in VASP (216 atoms): 4,509 s on 32 vCPUs (Intel Xeon)."]}